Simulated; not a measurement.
{"material": "amorphous SiO₂/largely crystalline HfO₂ with an oxide layer of 75% Be and 25% Th", "family": "dipole layers between amorphous silica and largely crystalline hafnia", "design": {"dopant": "Be", "codopant": "Th", "share": 25}, "added_cations_1e14_per_cm2": {"Be": 5.44, "Th": 1.81}, "method": "Learned potentials made this structure. NEP89 quenched the two films, and PET-MAD relaxed them, and then, with every mass set to 25 u, melted the middle of the stack at 5000 K, held it at 3200 K for 4.5 ps, cooled it to 1400 K in 9 ps and then to 100 K, and relaxed it. r²SCAN at 500 eV (PAW, Γ point, dipole correction) then relaxed it for up to 12 steps, towards 0.12 eV/Å. Atoms tagged 0 stayed where the potentials put them, and those tagged 2 moved as one body. The undoped stacks' and crystalline oxides' values were calculated beforehand in the DFT code, with the same PAW files. A threshold shift is the vacuum step of a blank, which is the same stack with a layer of HfO₂, less this stack's.", "check_against_measurements": "This method missed its check: for six elements, differences between mean shifts were 0.32 V off, where 0.25 was allowed and predicting no change gives 0.44. That supports a large change's direction, and not its size. The other quantities are unchecked. No measured shift was compared for Be. No measured shift was compared for Th.", "limits": "There is no silicon channel, gate metal or fixed charge, and the layer was put at the interface by hand. The potentials have no explicit long-range electrostatics. PET-MAD's energies favour large dipoles more than r²SCAN's do, so it probably exaggerates differences between layers. The slab's free faces can set its gap. The melt's height is fixed by an assumed volume for each oxide, which the added thickness mostly repeats.", "note": "This is one small glass. Its step scatters from glass to glass by 0.6 to 1.2 V, depending on the layer, so only the mean of many is a prediction. A state's shares are as the DFT code divides it among the atoms, and another division would give other shares.", "zero_of_the_shifts": "The blank only adds HfO₂ to HfO₂, which should shift nothing, yet its vacuum step lies 0.26 ± 0.05 V from that of the stack with no layer, for an unknown cause. So the zero of these shifts is unsure by about that much, and those from the blank were mostly more negative than the measured ones. This layer's mean shift is negative from the blank and positive from the stack with no layer, so the calculation doesn't show which way it moves a threshold.", "threshold_shift_of_all_cells_V": {"mean": -0.109, "standard_error": 0.065, "cells": 127, "mean_from_the_stack_with_no_layer": 0.157}, "r2SCAN": {"vacuum_step_hafnia_less_silica_eV": -1.349, "slab_gap_eV": 4.348, "highest_filled_state_shares": {"O": 0.95, "Si": 0.01, "Hf": 0.04, "Th": 0.0, "Be": 0.0}, "lowest_empty_state_shares": {"O": 0.35, "Si": 0.01, "Hf": 0.56, "Th": 0.07, "Be": 0.01}, "threshold_shift_V": -0.21, "largest_force_left_eV_per_angstrom": 0.107, "dopants": {"Be": {"effective_coordination_number": 3.09, "oxygen_bond_angstrom": 1.559, "share_of_its_oxygens_on_Si": 0.82, "share_of_its_oxygens_on_Hf": 0.59}, "Th": {"effective_coordination_number": 4.11, "oxygen_bond_angstrom": 2.253, "share_of_its_oxygens_on_Si": 0.67, "share_of_its_oxygens_on_Hf": 0.56}}, "Si_O_Si_bridges": 35, "oxygens_on_one_Si": 28, "O_O_bonds": 0}, "structure_from_the_learned_potentials": {"cell_angstrom": [10.5, 10.5, 28.0], "elements": "O O Si O O O O Si Si O O Si O O O Si O O Si Si Si O O Si O O O Si O O Si Si O O O O O Si Si O O O Si Si O O Si O O Si O O O O O O O O O Si O Si Si O O O O Si Si O O Si O Hf O Hf O Hf Hf O O Hf Hf O O O O Hf O O O O O O O Hf O Hf O Hf O Hf O O Hf O O Hf O O O Hf O Hf O O O O O Hf O O O Hf O O O O Hf Hf O Hf Hf Hf O O O Hf O O O O O Hf O Th Be Be O O Be Be O O O O O Be O O Th Be", "tags": "011101000101001110010010000011001100010010101110111010100001101011110111112211121121222211222112111112122111222222221111121112121221121222211222111111111111111111", "positions_angstrom": [[2.293, 9.936, 7.194], [7.764, 0.651, 10.188], [4.604, 0.665, 15.553], [2.894, 5.029, 11.069], [10.026, 10.475, 7.4], [2.925, 8.333, 10.825], [7.614, 9.796, 6.091], [3.198, 8.731, 6.6], [0.568, 2.601, 8.668], [5.582, 3.553, 12.647], [9.346, 1.275, 5.303], [3.932, 1.263, 11.065], [1.461, 1.271, 8.675], [9.196, 4.045, 5.434], [7.656, 5.166, 16.58], [6.45, 6.396, 9.793], [0.798, 9.623, 17.073], [6.15, 9.936, 8.246], [1.002, 10.329, 8.094], [6.911, 4.137, 12.007], [3.392, 6.002, 7.476], [3.493, 7.612, 7.753], [1.546, 5.352, 13.565], [0.441, 7.893, 5.8], [5.853, 1.203, 6.285], [0.282, 7.858, 7.441], [1.754, 5.787, 7.543], [6.083, 5.442, 6.742], [7.705, 7.383, 10.064], [5.044, 0.308, 10.362], [0.398, 6.431, 8.252], [9.341, 2.633, 6.223], [6.72, 5.048, 10.688], [3.735, 2.679, 10.318], [2.081, 8.043, 5.528], [0.166, 2.857, 7.126], [4.703, 9.292, 6.118], [3.032, 4.087, 9.791], [6.062, 10.117, 6.63], [10.09, 9.16, 5.219], [9.934, 5.7, 11.978], [6.029, 2.026, 8.746], [4.188, 7.667, 11.588], [9.2, 10.286, 5.994], [0.928, 9.455, 9.485], [1.518, 3.744, 9.274], [1.842, 9.507, 10.832], [9.614, 5.577, 7.656], [0.729, 9.32, 12.018], [9.793, 8.704, 17.506], [9.77, 2.373, 9.666], [6.267, 6.156, 8.185], [4.944, 8.703, 12.569], [4.55, 5.86, 6.275], [2.517, 0.453, 11.102], [10.116, 6.56, 5.288], [7.469, 5.895, 5.969], [5.995, 3.833, 6.746], [8.076, 2.392, 7.203], [6.321, 0.573, 9.415], [1.094, 0.869, 13.911], [9.087, 5.544, 6.08], [8.836, 1.749, 10.864], [3.85, 4.76, 8.446], [3.636, 6.733, 12.84], [10.003, 3.453, 13.557], [5.102, 7.036, 10.437], [10.497, 4.99, 13.285], [6.465, 2.39, 7.228], [7.951, 2.922, 11.607], [0.347, 6.717, 9.792], [7.814, 9.44, 14.099], [4.563, 8.406, 16.654], [8.264, 0.738, 18.692], [4.672, 0.514, 20.772], [8.164, 1.776, 22.351], [6.838, 10.356, 13.253], [9.844, 1.595, 14.712], [7.803, 6.621, 14.88], [6.41, 2.927, 22.78], [4.885, 3.935, 17.245], [4.422, 7.861, 14.595], [9.91, 4.362, 21.248], [7.018, 2.16, 17.9], [4.671, 5.764, 20.766], [9.917, 0.486, 22.725], [1.16, 0.52, 20.767], [4.666, 7.024, 22.348], [9.855, 4.956, 19.025], [4.599, 9.96, 14.494], [9.92, 8.177, 22.778], [8.167, 8.492, 20.965], [4.669, 8.491, 20.959], [4.504, 1.2, 12.603], [9.61, 7.793, 15.98], [4.665, 1.776, 22.351], [3.097, 6.821, 18.374], [6.514, 8.791, 17.445], [2.475, 7.658, 15.414], [0.758, 6.605, 15.665], [3.08, 0.84, 16.068], [1.162, 1.777, 22.35], [8.511, 7.704, 18.162], [1.161, 3.244, 20.958], [1.163, 7.027, 22.344], [5.283, 2.079, 14.988], [6.112, 6.966, 18.258], [6.617, 3.356, 16.423], [6.42, 0.486, 22.722], [4.664, 3.238, 20.956], [2.913, 5.734, 22.71], [9.917, 9.614, 21.251], [8.16, 5.77, 20.767], [2.912, 4.357, 21.246], [8.161, 3.243, 20.96], [1.155, 5.767, 20.765], [1.183, 5.034, 16.694], [9.856, 1.846, 18.746], [8.306, 8.02, 13.33], [0.934, 0.754, 18.409], [2.484, 1.972, 18.623], [2.914, 8.174, 22.776], [2.951, 4.486, 19.192], [4.689, 5.481, 18.591], [6.484, 4.586, 19.196], [6.415, 5.735, 22.724], [9.747, 5.753, 14.556], [6.414, 8.176, 22.781], [2.648, 8.511, 17.457], [6.42, 9.61, 21.254], [8.172, 0.519, 20.769], [1.296, 5.542, 18.592], [8.039, 5.812, 18.598], [6.413, 4.361, 21.25], [9.082, 10.312, 14.555], [9.912, 2.928, 22.778], [2.914, 0.485, 22.718], [8.166, 7.024, 22.352], [2.913, 2.926, 22.776], [6.473, 9.955, 19.106], [5.458, 0.29, 16.883], [1.166, 8.494, 20.954], [9.91, 5.736, 22.72], [2.917, 9.61, 21.251], [5.812, 6.482, 14.777], [4.46, 1.448, 18.631], [0.455, 0.278, 12.606], [1.71, 0.985, 15.373], [0.706, 7.387, 17.781], [8.471, 9.917, 17.195], [2.672, 5.562, 12.463], [5.311, 10.2, 13.037], [9.741, 1.038, 12.008], [8.092, 2.747, 15.04], [9.958, 9.682, 19.097], [7.652, 4.895, 13.326], [2.94, 9.871, 18.928], [8.487, 3.739, 13.947], [0.536, 1.57, 16.268], [7.072, 8.616, 15.378], [9.5, 7.687, 11.21], [5.171, 2.346, 13.412]]}, "structure_after_r2SCAN": {"cell_angstrom": [10.5, 10.5, 28.0], "elements": "O O Si O O O O Si Si O O Si O O O Si O O Si Si Si O O Si O O O Si O O Si Si O O O O O Si Si O O O Si Si O O Si O O Si O O O O O O O O O Si O Si Si O O O O Si Si O O Si O Hf O Hf O Hf Hf O O Hf Hf O O O O Hf O O O O O O O Hf O Hf O Hf O Hf O O Hf O O Hf O O O Hf O Hf O O O O O Hf O O O Hf O O O O Hf Hf O Hf Hf Hf O O O Hf O O O O O Hf O Th Be Be O O Be Be O O O O O Be O O Th Be", "tags": "011101000101001110010010000011001100010010101110111010100001101011110111112211121121222211222112111112122111222222221111121112121221121222211222111111111111111111", "positions_angstrom": [[2.293, 9.936, 7.194], [7.772, 0.651, 10.155], [4.599, 0.791, 15.345], [2.871, 5.045, 11.026], [10.026, 10.475, 7.4], [2.929, 8.371, 10.701], [7.614, 9.796, 6.091], [3.198, 8.731, 6.6], [0.568, 2.601, 8.668], [5.525, 3.662, 12.47], [9.346, 1.275, 5.303], [3.912, 1.297, 10.977], [1.461, 1.271, 8.675], [9.196, 4.045, 5.434], [7.631, 5.293, 16.358], [6.471, 6.455, 9.753], [0.744, 9.767, 16.798], [6.15, 9.936, 8.246], [1.002, 10.329, 8.094], [6.91, 4.185, 11.912], [3.392, 6.002, 7.476], [3.493, 7.612, 7.753], [1.452, 5.542, 13.395], [0.441, 7.893, 5.8], [5.853, 1.203, 6.285], [0.282, 7.858, 7.441], [1.754, 5.787, 7.543], [6.083, 5.442, 6.742], [7.67, 7.51, 9.953], [5.03, 0.311, 10.326], [0.398, 6.431, 8.252], [9.341, 2.633, 6.223], [6.821, 5.121, 10.611], [3.714, 2.692, 10.221], [2.081, 8.043, 5.528], [0.166, 2.857, 7.126], [4.703, 9.292, 6.118], [3.011, 4.104, 9.757], [6.062, 10.117, 6.63], [10.09, 9.16, 5.219], [9.777, 5.773, 11.831], [6.029, 2.026, 8.746], [4.188, 7.723, 11.483], [9.2, 10.286, 5.994], [0.872, 9.471, 9.488], [1.495, 3.761, 9.258], [1.845, 9.533, 10.797], [9.614, 5.577, 7.656], [0.77, 9.344, 12.012], [9.733, 8.854, 17.22], [9.753, 2.394, 9.632], [6.267, 6.156, 8.185], [4.959, 8.78, 12.421], [4.55, 5.86, 6.275], [2.507, 0.479, 11.032], [10.116, 6.56, 5.288], [7.469, 5.895, 5.969], [5.995, 3.833, 6.746], [8.076, 2.392, 7.203], [6.322, 0.574, 9.403], [1.137, 0.983, 13.773], [9.087, 5.544, 6.08], [8.82, 1.775, 10.82], [3.85, 4.76, 8.446], [3.61, 6.816, 12.729], [9.996, 3.543, 13.394], [5.094, 7.033, 10.372], [10.424, 5.093, 13.105], [6.465, 2.39, 7.228], [7.919, 2.938, 11.541], [0.401, 6.74, 9.782], [7.795, 9.538, 13.891], [4.507, 8.523, 16.46], [8.181, 0.889, 18.421], [4.606, 0.665, 20.495], [8.098, 1.927, 22.074], [6.823, 10.475, 13.062], [9.827, 1.678, 14.519], [7.756, 6.709, 14.698], [6.344, 3.078, 22.503], [4.826, 4.138, 16.939], [4.397, 7.973, 14.441], [9.844, 4.512, 20.972], [6.912, 2.311, 17.684], [4.605, 5.914, 20.49], [9.851, 0.636, 22.448], [1.094, 0.67, 20.491], [4.6, 7.174, 22.071], [9.788, 5.112, 18.756], [4.556, 10.076, 14.311], [9.853, 8.327, 22.501], [8.101, 8.643, 20.688], [4.603, 8.641, 20.683], [4.478, 1.296, 12.5], [9.57, 7.938, 15.701], [4.599, 1.927, 22.074], [3.014, 6.977, 18.155], [6.472, 8.926, 17.209], [2.428, 7.818, 15.185], [0.724, 6.743, 15.405], [3.094, 1.035, 15.902], [1.095, 1.927, 22.073], [8.431, 7.859, 17.86], [1.095, 3.394, 20.682], [1.097, 7.178, 22.068], [5.29, 2.207, 14.81], [6.059, 7.104, 18.024], [6.561, 3.506, 16.199], [6.354, 0.636, 22.446], [4.598, 3.388, 20.679], [2.847, 5.885, 22.434], [9.851, 9.764, 20.975], [8.094, 5.92, 20.491], [2.846, 4.508, 20.969], [8.095, 3.393, 20.684], [1.089, 5.918, 20.488], [1.185, 5.187, 16.434], [9.776, 1.982, 18.513], [8.262, 8.112, 13.122], [0.856, 0.905, 18.152], [2.381, 2.136, 18.392], [2.848, 8.325, 22.5], [2.896, 4.631, 18.916], [4.616, 5.638, 18.315], [6.411, 4.731, 18.922], [6.348, 5.885, 22.447], [9.678, 5.812, 14.4], [6.348, 8.326, 22.505], [2.574, 8.65, 17.214], [6.354, 9.76, 20.977], [8.106, 0.669, 20.493], [1.232, 5.689, 18.327], [7.967, 5.968, 18.35], [6.346, 4.512, 20.974], [9.091, 10.382, 14.327], [9.846, 3.078, 22.501], [2.848, 0.635, 22.442], [8.1, 7.174, 22.075], [2.847, 3.076, 22.499], [6.427, 10.092, 18.857], [5.453, 0.389, 16.657], [1.1, 8.644, 20.677], [9.844, 5.886, 22.444], [2.851, 9.76, 20.974], [5.771, 6.576, 14.624], [4.345, 1.579, 18.358], [0.476, 0.32, 12.54], [1.712, 1.165, 15.214], [0.64, 7.53, 17.518], [8.429, 10.089, 16.917], [2.642, 5.66, 12.367], [5.3, 10.289, 12.882], [9.75, 1.075, 11.949], [8.112, 2.821, 14.929], [9.889, 9.813, 18.821], [7.599, 4.927, 13.256], [2.871, 10.037, 18.664], [8.51, 3.849, 13.886], [0.519, 1.728, 16.081], [7.014, 8.733, 15.148], [9.487, 7.802, 11.07], [5.136, 2.468, 13.254]]}, "run_times": ["melt and quench of 2 cells with the learned potential PET-MAD, 64 runs (162 atoms): 2,350 to 7,315 s each on 4 vCPUs (AMD EPYC, Intel Xeon).", "r²SCAN relaxation, 128 runs (162 atoms): 141 to 1,270 s each on 16 vCPUs (AMD EPYC, Intel Xeon).", "HSE06 single point, 4 runs (162 atoms): 645 to 1,052 s each on 16 vCPUs (AMD EPYC, Intel Xeon)."]}